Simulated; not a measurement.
{"formula": "HgCdGeSe4", "space_group": "I-4", "property": "refractive index and optical absorption", "method": {"name": "r²SCAN+rVV10 by independent particles, moved to HSE06's gap, without excitons, local fields, phonons or spin–orbit coupling", "program": "dft", "known_error": "In our tests on 54 crystals with direct gaps over 1.2 eV, it missed the refractive index measured below the gap by 3% on average, while Abbe numbers were about a quarter too high, and absorption near the edge was often only half the measured."}, "notes": ["If p, d or f levels of Hg form a band edge, spin–orbit coupling mixes them, which can shrink the spread between polarisations.", "The onsets share the error of HSE06's gap. In our tests on 150 semiconductors to which it gave 1 to 4 eV, HSE06 missed the measured gap by 0.3 eV on average, and was up to about 1 eV too narrow in ionic ones.", "The remaining notes are on the crystal's structure and ground state.", "Without spin–orbit coupling, a narrow gap in r²SCAN+rVV10 of a compound of Sb, Te, Hg or Tl can be too wide as well as too narrow.", "With spin–orbit coupling a gap in r²SCAN+rVV10 is usually too narrow, so it needn't be nearer the real one than the gap without."], "caution": "Some of these results are doubtful; see the notes after them.", "values": {"refractive_index_at_long_wavelengths": 2.82, "electronic_permittivity": 7.96, "refractive_index_at_589_nm": 3.17, "refractive_index_at_589_nm_by_polarisation": {"across c": 3.19, "along c": 3.13}, "birefringence_at_long_wavelengths": 0.062, "birefringence_at_589_nm": 0.055, "abbe_number": null, "onset_of_direct_absorption_at_1_per_μm_eV": 1.54, "onset_above_band_gap_eV": 0.05, "onset_of_direct_absorption_at_10_per_μm_eV": 2.57, "direct_absorption_at_589_nm_per_μm": 5.0, "efficiency_of_an_ideal_solar_cell_0.5_μm_thick_by_direct_absorption_percent": 29.7}, "structure": {"cell": {"a": 5.726, "c": 11.283}, "sites": [["Hg", "2a", 0, 0, 0], ["Cd", "2c", 0, 0.5, 0.25], ["Ge", "2b", 0, 0, 0.5], ["Se", "8g", 0.1936, 0.2577, 0.6321]], "relaxed_in": "r²SCAN+rVV10", "starting_structure": "a calculated one from the Open Quantum Materials Database"}, "ground_state": {"method": "r²SCAN+rVV10", "program": "dft", "energy_above_hull_meV_per_atom": 0, "magnetic_order": "none"}, "notes_on_the_results": {"notes": ["Every transition is moved up by 0.49 eV, which makes the least direct gap 1.49 eV, as in HSE06. That is also its band gap.", "The transition across r²SCAN+rVV10's least direct gap, at Γ, is allowed: its Kane energy 2|p|²/m is 5.16 eV, as a mean over polarisations (7.7 across c and 0.00 along c). That is summed over the 2 transitions within about 0.03 eV of the lowest. Another strong transition lies only 0.13 eV higher, and isn't counted.", "Some polarisation reaches 1 per μm at 1.51 eV, and at 1.64 eV all of them do, a spread of 0.12 eV. By axis, it is first reached at 1.51 eV across c and 1.64 eV along c.", "Up to 8 eV, the mean ε₂, smoothed by 0.1 eV, has peaks of 8.5 at 4.4 eV, 9.2 at 5.5 eV and 8.5 at 6.9 eV.", "Light of 589 nm lies above the direct gap, so the index there is the real part of a complex one, which we haven't tested and which can change fast with the wavelength. The mean index rises by 0.2295 from 656 to 486 nm, for an Abbe number of 9.5, which doesn't count, since the crystal absorbs at or near those wavelengths.", "Sunlight (AM1.5G) offers 29.4 mA/cm² above the band gap of 1.49 eV, of which a film 500 nm thick on a mirror, with no reflection at its front, absorbs 27.2. With only the radiative loss of a perfect absorber with that gap, a film's efficiency would be 29.7%.", "Spin–orbit coupling, which is left out, narrows the least direct gap by 0.14 eV, and may move the onsets by as much."]}, "run_times": {"this_property": ["HSE06 single point with band energies (7 atoms, 75 k-points, bands at 3 k-points): 32 s on 16 vCPUs (Intel Xeon).", "r²SCAN+rVV10 single point with independent-particle optics (7 atoms, 6×6×6 k-mesh, 93 bands, k·p interpolation between the k-points): 81 s on 4 vCPUs (Intel Xeon).", "r²SCAN+rVV10 single point with independent-particle optics (7 atoms, 6×6×6 k-mesh, 1 k-point for the optics, 12 empty bands): 80 s on 4 vCPUs (Intel Xeon).", "Together these used 19 vCPU-minutes."]}}